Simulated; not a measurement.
{"formula": "Hf4CoPdP2", "space_group": "Pm", "property": "altermagnetism and spin splitting", "method": {"name": "r²SCAN", "program": "dft", "known_error": "Its classing of a given order agreed with a second analysis for all 137 antiferromagnets in our tests, so it is as sure as the calculated order and structure."}, "notes": ["The values leave out spin–orbit coupling.", "The remaining notes are on the crystal's structure and ground state.", "r²SCAN puts the magnetic metals Cr, Fe and Co too low in energy beside many of their compounds, so one that has been made can seem unstable, most of all where that element is among its competing phases."], "caution": "The crystal's structure or ground state is in some doubt; see the notes after the results.", "structure": {"cell": {"a": 5.229, "b": 3.625, "c": 7.554, "beta": 109.54}, "sites": [["Hf", "1a", 0, 0, 0], ["Hf", "1a", 0.4961, 0, 0.5236], ["Hf", "1b", 0.0685, 0.5, 0.6685], ["Hf", "1b", 0.5577, 0.5, 0.1444], ["Co", "1a", 0.4197, 0, 0.8802], ["Pd", "1b", 0.1425, 0.5, 0.2929], ["P", "1a", 0.8964, 0, 0.3876], ["P", "1b", 0.6375, 0.5, 0.7969]], "relaxed_in": "r²SCAN", "starting_structure": "a calculated one from the Open Quantum Materials Database"}, "values": {"is_altermagnet": false, "largest_spin_moment_within_a_sphere_μB": 0.64}, "ground_state": {"method": "r²SCAN", "program": "dft", "energy_above_hull_meV_per_atom": 80, "magnetic_order": "antiferromagnetic"}, "notes_on_the_results": {"notes": ["In the calculated order, spins are opposed in all of the Co–Co pairs at 3.62 Å and in all at 5.23 Å. The real crystal's pattern can be another.", "It isn't an altermagnet, since a translation takes one spin's atoms to the other's, which makes the two spins' bands the same at every k-point. None of the orders that were searched is one.", "The remaining notes are on the crystal's structure and ground state.", "DFT often gives a metal weak moments that the real one lacks, so this one's may not be real."]}}